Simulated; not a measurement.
{"formula": "RhSnSb", "space_group": "P2_1/c", "property": "optical response and colour of a metal", "method": {"name": "r²SCAN", "program": "dft", "known_error": "In our tests on 21 metals, its reflectance near 633 nm missed the measured one by 4 percentage points in the median, but by 19 to 28 in copper, TiN and AuAl₂, and in an earlier test by 38 in VN."}, "notes": ["The spectrum is that of independent particles, without local fields or spin–orbit coupling. The free electrons' damping isn't calculated, but taken as 0.1 eV. The transitions between bands are smeared by 0.1 eV, and their lifetimes, which would smooth peaks and dips, are left out.", "A reflectance is a flat surface's at normal incidence, and the colour is that of its mirror reflection in daylight. They and ε are means over polarisations. The film is free-standing and has that mean ε, and the sunlight is AM1.5G. The sphere is far smaller than the wavelength, and a value for a range is a mean over photon energy.", "The lowest plasmon is taken as the first energy at which ε₁ rises through zero with an ε₂ under 2, or under 5 if that zero is sharp. The strongest peak of energy loss can lie far higher. Over 8 eV ε₁ often grazes zero, so the plasmon can be many eV wide, and another zero could have counted. Its energy hasn't been tested against measurement."], "structure": {"cell": {"a": 6.383, "b": 6.645, "c": 6.922, "beta": 117.43}, "sites": [["Rh", "4e", 0.2425, 0.0074, 0.4974], ["Sn", "4e", 0.3449, 0.6486, 0.6908], ["Sb", "4e", 0.1597, 0.1275, 0.8195]], "relaxed_in": "r²SCAN", "starting_structure": "a calculated one from the Alexandria database"}, "values": {"unscreened_plasma_energy_of_free_electrons_eV": 3.09, "least_unscreened_plasma_energy_over_polarisations_eV": 2.72, "polarisation_of_plasmon_and_onset": "in the direction in which the crystal conducts best", "lowest_plasmon_eV": 16.07, "interband_onset_eV": null, "reflectance_percent": {"450 nm": 54, "550 nm": 50, "633 nm": 47, "650 nm": 46}, "permittivity_at_633_nm": {"ε1": 17, "ε2": 18}, "interband_ε2": {"0.5 eV": 41, "0.75 eV": 24, "1 eV": 13, "1.25 eV": 9.3, "1.5 eV": 11, "2 eV": 18, "3 eV": 24, "5 eV": 9.8}, "colour_CIELAB": {"L*": 76, "a*": 0, "b*": -4, "C*": 4}, "sunlight_absorbed_by_an_opaque_piece_percent": 51, "daylight_through_a_10_nm_film_percent": 19, "width_of_hyperbolic_range_eV": 0.0, "absorption_of_a_small_sphere_in_water_um2_per_um3": {"400 to 700 nm": 7.3, "700 to 1350 nm": 4.9}, "mean_interband_ε2_from_800_to_2500_nm": 18}, "ground_state": {"method": "r²SCAN", "program": "dft", "energy_above_hull_meV_per_atom": 69, "magnetic_order": "none"}, "notes_on_the_results": {"notes": ["The free electrons' plasma energy is 3.09 eV (3.6 along b, 2.9 at 47° from c and 2.7 at 19° from a). The plasmon is given for light polarised in the direction in which the crystal conducts best. That polarisation's ε₁ first rises through zero at 1.24 eV, but with an ε₂ of 12 that is too damped to count as a plasmon. The lowest zero that is sharp, or has little loss, is the plasmon at 16.07 eV.", "Up to 8 eV, the mean ε₂ of the transitions between bands has a local peak of 25 at 2.9 eV. For light polarised in the direction in which the crystal conducts best, the ε₂ of the transitions between bands is already over 1 at 0.3 eV, the lowest energy that is looked at, so no onset is given. A clear window, in which it stays under 1 just above the plasmon, is looked for only where the plasmon lies under 5 eV.", "At 633 nm, by axis, ε is 15 + 11i along a, 16 + 19i along b and 20 + 23i perpendicular to the ab plane. Depending on the polarisation, the reflectance runs from 41 to 52%, a contrast of 11 points.", "Between 0.5 and 5 eV, a small sphere of it in water absorbs with its most prominent peak at 1.22 eV, where its cross-section for each volume is 6.2 μm² per μm³ and ε is −1.2 + 12i for the polarisation that absorbs most. By 5 eV that cross-section has risen further, to 55. The sphere's plasmon needs ε₁ near −3.5 and a small ε₂.", "From 2.74 eV to 3.62 eV, ε₁ is negative for one polarisation and positive for another, and that is the widest of several such stretches. But to count as hyperbolic it has to be larger in size than ε₂ in both, and no such range is 0.05 eV wide. Within that stretch it comes nearest at 3.30 eV, where ε is −6.5 + 19i along b and 9.6 + 27i along a."]}, "run_times": {"this_property": ["r²SCAN single point with independent-particle optics (12 atoms, 264 k-points, 187 bands, k·p interpolation between the k-points): 66 s on 16 vCPUs (AMD EPYC)."]}}